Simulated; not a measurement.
{"compound": "C6H18Cl2NSbSi2", "formula": "C6H18Cl2NSbSi2", "g_per_mol": 353.0, "smiles": "C[Si](C)(C)[N]([Sb]([Cl])[Cl])[Si](C)(C)C", "crystal": "The start is a measured structure (at 173 K, Christian Hering et al., 2013, doi:10.1021/ic4010104; COD 4335410). As it's used here, it's in P-1 and is made of molecules, with 4 C6H18Cl2NSbSi2 in a primitive cell.", "method": "Plane-wave PAW DFT in VASP 6.6.1, at 520 eV, without spin–orbit coupling. rev-vdW-DF2 relaxed the crystal, with its cell and in its starting symmetry unless a mode at Γ proved clearly unstable, and the free molecule. r²SCAN-D4, r²SCAN+rVV10 and, in all but the dearest crystals, PBE0-D4 are single points on those structures. The compound is taken to stay this crystal and to evaporate whole: melting, other crystal forms, the loss of a ligand and decomposition weren't calculated, so a value doesn't show that it can be sublimed. Each molecule is in a cube that keeps it over 9 Å from its images, with a dipole correction. The crystal's k-mesh is 2×2×2 for its energies, in a primitive cell of 8.7×12.6×13.7 Å, and repeats over at least 10.5 Å for its relaxation. PBE0's exact exchange is cut off at 7 Å in both phases. No larger or smaller molecule was tried in the vapour. Its vibrations weren't calculated, so it has no vapour pressure, and the crystal's stability is untested.", "known_errors": ["In a check against measurements, rev-vdW-DF2 met our marks for enthalpies and temperatures, but missed our mark for changes between like compounds. They're mostly halides, carbonyls, cyclopentadienyls and β-diketonates, with no amide or alkoxide. Some vibrations, single points and gases' shapes were redone after its first scores.", "On 69 measured crystals the enthalpy's mean error was 13% in rev-vdW-DF2, 13% in r²SCAN-D4, 19% in r²SCAN+rVV10 and 11% in PBE0-D4, with biases of +8%, +3%, +17% and +3%. Part of that is the measurements', as two of one compound differ by 13% on average, in the 39 that have several. In rev-vdW-DF2 the change between 92 like pairs was off by 14 kJ/mol (81% of its mean size), with the right sign in 40 of the 53 changes of 10 kJ/mol or more.", "On 29, the kelvins at which a measured pressure is reached were off by 8%, 12%, 8% and 12%, in that order of methods, and the pressures by a mean 1.0, 1.6, 1.0 and 1.7 powers of ten. For the 16 metal-organics, hypothetical packings included, log10 of the calculated pressure over the measured one averaged +1.2, +1.9, +0.1 and +2.4, and 9 M(acac)3's entropies of sublimation were 12 to 20% too high, which r²SCAN+rVV10's high enthalpies offset.", "Hypothetical packings were off by 24% in 25 enthalpies and 15% in 6 temperatures, in rev-vdW-DF2. The worst temperature, ZrBr4's, was off by -44%.", "A second DFT program, our DFT code, repeated 44 early crystals' static energies on the same structures. It differed by a mean 1.5% in r²SCAN+rVV10, but was always lower in rev-vdW-DF2: by 4 to 7% for compounds with carbon, and by up to 18% for halides.", "In small crystals, 680 eV (six tested) or finer grids (five) moved the static energies by 0.6% at most. Another 3 Å on the least vacuum and the mesh's least repeat (eleven) moved them by up to 0.3%, or 2% in SbI3. A larger cell for the vibrations moved six crystals' entropies by up to 1.6%, and their lowest optical modes by up to 7%, but in 39 whose first cell had forces of over 0.04 eV/Å it moved the entropy by up to 6%, and in 17 of those a low mode by 10 to 58%. ", "For a random 30 early molecules of over 35 atoms, a longer search of the gas's shapes, from another seed, gained at most 0.6 kJ/mol (0.3% of the static energy). "], "spin": {"net_unpaired_electrons": "0", "about": "No other spin of the crystal's own molecule was calculated."}, "sublimation": [{"change": "C6H18Cl2NSbSi2, crystal → C6H18Cl2NSbSi2, gas", "static_energy_kJ_per_mol": {"rev-vdW-DF2": 105.7, "r²SCAN-D4": 92.6, "r²SCAN+rVV10": 103.3, "PBE0-D4": 96.9, "range": "13.1 kJ/mol, 13% of their mean size"}, "enthalpy_at_298_K_kJ_per_mol_guessed_as_2RT_less": {"rev-vdW-DF2": 100.7, "r²SCAN-D4": 87.6, "r²SCAN+rVV10": 98.3, "PBE0-D4": 91.9, "range": "13.1 kJ/mol, 14% of their mean size"}}], "parts_of_the_first_static_energy_kJ_per_mol": {"parting_the_rigid_molecules_in_rev-vdW-DF2": 120.3, "their_relaxing_in_the_gas_in_rev-vdW-DF2": -14.6, "the_D4_term_of_r²SCAN-D4": 58.2, "the_D4_term_of_PBE0-D4": 103.4}, "in_rev-vdW-DF2": {"mean_bonds_Å": {"measured": {"Sb–Cl": 2.392, "Sb–N": 1.992, "Si–N": 1.77, "Si–C": 1.862}, "relaxed_crystal": {"Sb–Cl": 2.467, "Sb–N": 2.024, "Si–N": 1.784, "Si–C": 1.88}, "gas": {"Sb–Cl": 2.401, "Sb–N": 2.036, "Si–N": 1.777, "Si–C": 1.881}}, "crystal": {"density_g_per_cm3": 1.683, "short_contacts_between_molecules_Å": {"Sb···Cl": 3.2, "Cl···H": 2.59, "Sb···H": 3.34}, "space_group": "P-1", "hall_symbol": "-P 1", "cell_Å_and_degrees": [8.706, 12.648, 13.749, 84.468, 74.198, 73.071], "fractional_sites": "Sb 0.4272 0.1766 0.4189; Sb 0.4731 0.4214 0.1660; Cl 0.6432 0.0771 0.5052; Cl 0.5573 0.3305 0.3857; Cl 0.3075 0.4660 0.0405; Cl 0.2455 0.3500 0.2723; Si 0.2682 0.2721 0.6569; Si 0.0416 0.2293 0.5351; Si 0.8463 0.2659 0.1116; Si 0.6012 0.1926 0.0258; N 0.2413 0.2353 0.5420; N 0.6388 0.2802 0.1049; C 0.4392 0.3402 0.6391; C 0.0732 0.3763 0.7227; C 0.3121 0.1451 0.7399; C 0.0593 0.1550 0.4186; C 0.9510 0.1476 0.6463; C 0.8993 0.3718 0.5265; C 0.9165 0.1419 0.1918; C 0.8582 0.3921 0.1684; C 0.9887 0.2578 0.9807; C 0.7605 0.0544 0.0165; C 0.3939 0.1649 0.0781; C 0.6164 0.2523 0.8937; H 0.5630 0.2875 0.6028; H 0.4412 0.3595 0.7154; H 0.4166 0.4183 0.5953; H 0.0489 0.4523 0.6764; H 0.0916 0.3992 0.7932; H 0.9608 0.3471 0.7432; H 0.2158 0.1012 0.7525; H 0.3161 0.1688 0.8142; H 0.4330 0.0873 0.7054; H 0.0985 0.1986 0.3471; H 0.1382 0.0690 0.4143; H 0.9321 0.1512 0.4239; H 0.8270 0.1460 0.6417; H 0.9360 0.1816 0.7201; H 0.0296 0.0615 0.6441; H 0.8534 0.4172 0.5978; H 0.7904 0.3655 0.5034; H 0.9636 0.4217 0.4684; H 0.8369 0.1518 0.2698; H 0.9150 0.0643 0.1626; H 0.0446 0.1333 0.1955; H 0.8261 0.4679 0.1227; H 0.9895 0.3781 0.1685; H 0.7851 0.4073 0.2473; H 0.0016 0.1856 0.9374; H 0.9440 0.3329 0.9372; H 0.1138 0.2555 0.9861; H 0.8892 0.0594 0.9948; H 0.7416 0.0058 0.0876; H 0.7465 0.0081 0.9569; H 0.3883 0.1176 0.1501; H 0.3772 0.1144 0.0226; H 0.2895 0.2403 0.0904; H 0.5049 0.3199 0.8900; H 0.6289 0.1877 0.8412; H 0.7255 0.2848 0.8665"}, "gas": {"C6H18Cl2NSbSi2": {"search": "The learned potential OrbMol-v2 relaxed 24 shaken starts, with any groups turned, and no other isomer tried. DFT relaxed the shape that it has in the crystal's start, and the potential's lowest. They ended within 0.3 kJ/mol.", "dipole_D": 3.78, "structure_Å": "Sb -0.947 -0.734 0.532; Cl -2.173 -0.760 -1.532; Cl -2.054 1.171 1.488; Si 0.857 1.381 -1.390; Si 2.238 -0.505 0.652; N 0.774 0.147 -0.105; C 2.352 2.494 -1.113; C 1.032 0.526 -3.054; C -0.633 2.516 -1.399; C 1.813 -2.037 1.672; C 3.476 -1.049 -0.654; C 3.010 0.730 1.836; H 2.263 3.059 -0.172; H 2.378 3.227 -1.937; H 3.320 1.972 -1.112; H 1.110 1.273 -3.862; H 0.159 -0.110 -3.262; H 1.932 -0.106 -3.093; H -1.586 1.998 -1.569; H -0.494 3.241 -2.220; H -0.715 3.082 -0.459; H 1.165 -1.835 2.540; H 1.358 -2.850 1.084; H 2.764 -2.427 2.075; H 4.370 -1.469 -0.164; H 3.812 -0.228 -1.304; H 3.045 -1.833 -1.297; H 3.427 1.610 1.327; H 3.827 0.250 2.400; H 2.263 1.085 2.565"}}}, "run_times": ["r²SCAN single point on a molecule, to choose its spin, in VASP (30 atoms): 52 s on 16 vCPUs (AMD EPYC).", "rev-vdW-DF2 relaxation of a crystal and its cell in VASP (120 atoms): 748 s on 16 vCPUs (AMD EPYC).", "single points on a crystal, up to r²SCAN+rVV10, in VASP (120 atoms): 965 s on 16 vCPUs (AMD EPYC).", "single points on a crystal, up to PBE0, in VASP (120 atoms): 6,501 s on 32 vCPUs (AMD EPYC).", "rev-vdW-DF2 single point on a molecule in its crystal's shape, in VASP, 2 runs (30 atoms): 61 to 96 s each on 16 vCPUs (AMD EPYC).", "a search of a molecule's shapes, with the learned potential OrbMol-v2 (30 atoms): 64 s on 8 vCPUs (AMD EPYC).", "rev-vdW-DF2 relaxation of a molecule in VASP, 2 runs (30 atoms): 212 to 219 s each on 16 vCPUs (AMD EPYC).", "single points on a molecule, up to r²SCAN+rVV10, in VASP (30 atoms): 352 s on 16 vCPUs (AMD EPYC).", "single points on a molecule, up to PBE0, in VASP (30 atoms): 112 s on 16 vCPUs (AMD EPYC)."]}